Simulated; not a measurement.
{"formula": "Tl2Mn2VTe6", "space_group": "C2/m", "property": "magnetic ground state among collinear orders", "method": {"name": "r²SCAN+rVV10", "program": "dft", "known_error": "On metals of V to Ni other than oxides and halides in our tests, it told rightly whether a magnet has a net moment or is an antiferromagnet in 82 of 96, made strong magnets' net moments 14% too large on average, and gave moments to 13 of 22 that have no magnetic order. Its competing phases and elements may have used any of our builds. Put on one zero, their energies agreed within 0.13 meV per atom in nine of ten, but about one magnetic run in fifty ended in another state."}, "notes": ["The moments are spins alone, and a site's is that within a sphere whose radius is about 0.4 of its atom's shortest bond.", "A label such as Te1 counts that element's sites, in the structure's order.", "The values with spin–orbit coupling rest on a further run, with no atom moved and the spins started along c. All the others leave it out.", "The polarisation is averaged over about 0.1 eV.", "Moments that are too large can reverse the polarisation's sign, as they do in iron.", "In our tests, without rVV10, r²SCAN made most magnetic metals' net moments too large, a few by over half. A weak moment can be several times too large, and even a large one may not be real."], "caution": "Some of these results are doubtful; see the notes after them.", "structure": {"cell": {"a": 6.952, "b": 12.034, "c": 8.096, "beta": 106.51}, "sites": [["Tl", "4g", 0, 0.1619, 0], ["Mn", "4h", 0, 0.3283, 0.5], ["V", "2c", 0, 0, 0.5], ["Te", "4i", 0.2767, 0, 0.3113], ["Te", "8j", 0.2327, 0.1657, 0.6985]], "relaxed_in": "r²SCAN+rVV10", "starting_structure": "a calculated one from the Alexandria database"}, "values": {"magnetic_order": "ferromagnetic", "kind_of_order_is_decided_in_this_method": true, "net_moment_μB_per_formula_unit": 9.19, "magnetisation_T": 0.33, "site_moments_μB": {"Mn": 3.93, "V": 2.2, "Te1": -0.17, "Te2": -0.16}, "spin_polarisation_at_fermi_level_percent": 82, "with_spin_orbit": {"sizes_of_spin_moments_μB": {"Mn": 3.94, "V": 2.21, "Te": 0.15}, "net_spin_moment_μB_per_formula_unit": 9.43}, "without_it_on_the_same_k_points": {"sizes_of_spin_moments_μB": {"Mn": 3.94, "V": 2.2, "Te": 0.16}, "net_spin_moment_μB_per_formula_unit": 9.26}, "list_of_orders": [{"order": "parallel spins", "energy_meV_per_magnetic_atom": 0}, {"order": "spins opposed in none of the Mn–V pairs at 3.95 Å, none of the Mn–Mn pairs at 3.95 Å and half at 8.06 Å", "energy_meV_per_magnetic_atom": 15.3}, {"order": "spins opposed in none of the Mn–V pairs at 3.95 Å, none of the Mn–Mn pairs at 3.95 Å and all at 8.06 Å", "energy_meV_per_magnetic_atom": 38}, {"order": "spins opposed in all of the Mn–V pairs at 3.95 Å, all of the Mn–Mn pairs at 3.95 Å and all at 8.06 Å", "energy_meV_per_magnetic_atom": 67}, {"order": "Mn opposed to V (spins opposed in all of the Mn–V pairs at 3.95 Å, none of the Mn–Mn pairs at 3.95 Å and none at 8.06 Å)", "energy_meV_per_magnetic_atom": 136}]}, "ground_state": {"method": "r²SCAN+rVV10", "program": "dft", "energy_above_hull_meV_per_atom": 45}, "notes_on_the_results": {"notes": ["By their coarse meshes of k-points, the list's energies can be several meV off.", "This is the lowest state found from 13 collinear starts. The list's distances and energies, per Mn or V atom, are from rougher runs with fewer k-points, on the structure relaxed from parallel spins. With the two compared states relaxed and with the full k-points, the best other state of short period (spins opposed in none of the Mn–V pairs at 3.95 Å, none of Mn–Mn at 3.95 Å and all at 8.06 Å) lies 34 meV per Mn or V atom higher. An order that turns over less often, as with two layers up and two down, or unevenly, as with one spin in four, lies closer to parallel spins, at +15.3 meV per Mn or V atom with the full k-points, but isn't counted as the best other state. The list leaves out further states, from +81 up."]}}